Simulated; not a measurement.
{"formula": "Na2MgSi5O12", "space_group": "P2/c", "property": "point defect", "of": {"defect": "Cr on Mg's site"}, "method": {"name": "r²SCAN supercell at one k-point, searched from several starting structures in PBEsol, corrected for its size, and set against HSE06's band edges", "program": "VASP 6.6.1, with our DFT code for the band edges and the permittivity, and pydefect 0.10.1 for the correction", "known_error": "Twenty-nine levels of Ti to Cu, nearly all in tetrahedral semiconductors, were 0.2 eV from measured ones on average, but both in gaps of over 3.5 eV were 0.8 too high; formation energies were 0.5 eV off for Schottky and Frenkel pairs, nearly all in halides, and a like calculation of neutral oxygen vacancies was 0.8 eV off."}, "notes": ["Charges from +4 to −4 were calculated, in a supercell of 120 atoms whose images lie 10.1 Å apart. There, at one mean-value k-point, away from Γ, VASP relaxed 61 defect structures with PBEsol, and then, with r²SCAN, the best at each charge that the defect held. A relaxation stops, often at its first step in the second functional, once it is predicted to gain under 4 meV more in the first or 8 meV in the second, and that gain is counted. One that runs out of steps may have up to 50 meV left. The size correction (after Kumagai and Oba) uses a static permittivity of 6.5 to 7.7 by axis.", "Only the nearest neighbours are listed, so longer bonds may be left out.", "The remaining notes are on the crystal's structure and ground state.", "The gap in r²SCAN is typically 20 to 30% too narrow, by our tests."], "caution": "Some of these results are doubtful; see the notes after them.", "structure": {"cell": {"a": 5.272, "b": 8.629, "c": 9.236, "beta": 104.62}, "sites": [["Na", "2e", 0, 0.052, 0.25], ["Na", "2f", 0.5, 0.4571, 0.25], ["Mg", "2e", 0, 0.6553, 0.25], ["Si", "2f", 0.5, 0.8469, 0.25], ["Si", "4g", 0.1989, 0.3351, 0.4628], ["Si", "4g", 0.3182, 0.1515, 0.0448], ["O", "4g", 0.0854, 0.2472, 0.0924], ["O", "4g", 0.1929, 0.4942, 0.9018], ["O", "4g", 0.2606, 0.1558, 0.8621], ["O", "4g", 0.3004, 0.307, 0.6439], ["O", "4g", 0.3168, 0.0151, 0.6243], ["O", "4g", 0.3994, 0.2336, 0.3872]], "relaxed_in": "r²SCAN", "starting_structure": "a measured one from the Crystallography Open Database"}, "values": {"stable_charges": null, "transition_levels": null, "formation_energy_with_fermi_level_at_valence_band_top_eV": null, "formation_energy_with_fermi_level_in_mid_gap_eV": null}, "ground_state": {"method": "r²SCAN", "program": "our DFT code", "energy_above_hull_meV_per_atom": 13, "magnetic_order": "none"}, "notes_on_the_results": {"notes": ["The band edges are HSE06's, by our DFT code, 7.0 eV apart. Aligned by the mean electrostatic potential, HSE06's valence-band top lies 0.86 eV below r²SCAN's, and its conduction-band bottom 0.22 eV above r²SCAN's, whose gap is 5.92 eV with the supercell's settings. Unless it is said below, a deep level stays put while those edges move, so its depth changes by that edge's shift.", "The defect's levels aren't settled, since at a charge of +4, 0 and −2 a run didn't finish or didn't settle.", "The study goes on without counting those runs of the defect, so none of the numbers below is settled. That leaves no calculated state at a charge of +4, though one there may be stable. It may lie far lower, so any formation energy below may be far too high, and any charge beyond those that were calculated is a guess. As the Fermi level rises through the gap, the defect's charge goes from +2 to +1, then 0, then −1, then −3. (+2/+1) lies 0.55 eV above the valence-band top and 6.45 eV below the conduction-band bottom. (+1/0) lies 4.51 eV above the valence-band top and 2.50 eV below the conduction-band bottom. (0/−1) lies 6.35 eV above the valence-band top and 0.66 eV below the conduction-band bottom. (−1/−3) lies 6.99 eV above the valence-band top and 0.01 eV below the conduction-band bottom. It takes more than one electron at once (negative U), and there the charge −2 lies 2.25 eV higher.", "At a charge of +2, with two unpaired electrons and 89% of the atoms' spin on one Cr, it has 6 O at 1.83 to 2.12 Å, where Mg had 6 O at 1.99 to 2.21 Å. At a charge of +1, with three unpaired electrons and 97% of the atoms' spin on one Cr, it has 6 O at 1.94 to 2.11 Å, where Mg had 6 O at 1.99 to 2.21 Å. At a charge of 0, with four unpaired electrons and 97% of the atoms' spin on one Cr, it has 6 O at 1.98 to 2.24 Å, where Mg had 6 O at 1.99 to 2.21 Å. At a charge of −1, with five unpaired electrons and 95% of the atoms' spin on one Cr, it has 4 O at 2.02 to 2.37 Å, where Mg had 6 O at 1.99 to 2.21 Å (of which 2 O are now 2.84 Å away), and lies 0.7 Å off the site. At a charge of −3, with five unpaired electrons and 94% of the atoms' spin on one Cr, it has 3 O at 2.14 to 2.46 Å and 1 Si at 2.46 Å, where Mg had 6 O at 1.99 to 2.21 Å (of which 3 O are now 2.62 to 3.07 Å away), and lies 0.7 Å off the site, and one O atom has moved 1.8 Å away from the defect's site.", "Formation energy, not settled: 0.31 eV with the Fermi level in mid-gap (−3.74 eV at the valence-band top and 0.64 eV at the conduction-band bottom), under the conditions of growth that favour the defect most, with chemical potentials, counted from the elements at 0 K, of −0.03 eV for Cr and −2.03 eV for Mg, in equilibrium with solid SiO₂ from the Materials Project, solid Na₂Si₂O₅ from the Materials Project, solid Na₂Mg₂Si₆O₁₅, solid Cr₃Si from the Materials Project and solid NaCrSi₂O₆ from the Materials Project. Where the energy is below zero, the defect would form until it had moved the Fermi level. These energies put the crystal 13 meV per atom above its competing phases of other formulas, which is within the functional's error, so it is taken as level with them, which narrows the chemical potentials' range or fixes them.", "At a charge of 0 the defect can capture a hole from the valence-band top, which frees 4.51 eV. Its luminescence isn't settled, since its levels aren't, so these numbers are only for information. The atoms then move, by 2.3 amu^½ Å in mass-weighted distance, and give 1.42 eV to phonons, so the emission peaks at 3.09 eV. Of that relaxation, 0.41 eV is the correction for the cell's size, mostly for the ions' polarisation beyond it. The motion and its forces are only those within the cell. By the forces that set off that motion, the phonons' mean energy is 77 meV, and so the Huang–Rhys factor is 18. That makes the band 0.78 eV wide at half its height in the cold, and 0.82 eV at 300 K. The two states' parabolas cross 1.7 eV up, which is the classical barrier to capture without light. Any error in HSE06's gap passes into these energies.", "At a charge of +4, +2, 0, −1, −2 and −4 at least one starting structure didn't settle, or rearranged the whole cell, and is left out. Where Cr has a partly filled d or f shell, its levels are less sure, since r²SCAN misplaces such a shell. That near the conduction-band bottom, and at so high a charge, (−1/−3) may not lie in the gap at all, given the error of the correction for the cell's size."]}, "run_times": {"this_property": ["Our DFT code, r²SCAN single point (40 atoms, 24 k-points): 16 s on 4 vCPUs (AMD EPYC).", "Our DFT code, HSE06 single point with band energies (40 atoms, 16 k-points, bands at 1 k-point): 2.4 min on 16 vCPUs (Intel Xeon).", "Our DFT code, r²SCAN single point with band energies (40 atoms, 54 k-points, bands at 4 k-points): 10 s on 16 vCPUs (Intel Xeon).", "Our DFT code, r²SCAN DFPT Γ-point phonons, permittivity and Born charges with their ground state (40 atoms, 24 k-points, further k-points of its own for the field's response): 1.7 min on 16 vCPUs (AMD EPYC).", "pydefect, finite-size charge corrections, 48 runs: 2 to 4 s each on 4 vCPUs, summing to 2.5 min.", "Its runs, timed or not, include those on the perfect crystal, and any on an element, but not those behind its hull of competing phases."]}}